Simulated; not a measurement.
{"formula": "TaNbMn4", "space_group": "F-43m", "property": "magnetic moments under pressure", "method": {"name": "r²SCAN, from cells of slightly less and more volume with the shape and atoms relaxed, at 0 K", "program": "dft", "known_error": "In our tests of r²SCAN on three strongly magnetic metals, the net moment's fall with pressure was within 12% of the measured one in two of them, but three times too small in YFe₂, and in 29 crystals whose d ln m/d ln V was 1 or more, another meta-GGA found no magnetic order in half, and typically differed by a factor of two in the rest."}, "notes": ["r²SCAN can give V, Cr or Mn moments that are too large, or that the real metal lacks, and may then make it far too soft. In one test, on ten metals in which a third or more of the atoms were of those elements and had at least 1 μB, three bulk moduli were 24 to 43% below the measured ones, and the rest within 18%.", "The values leave out spin–orbit coupling.", "The remaining notes are on the crystal's structure and ground state.", "r²SCAN can give a metal moments that are too large, or that the real one lacks, and can choose the wrong order."], "caution": "The crystal's structure or ground state is in some doubt; see the notes after the results.", "structure": {"cell": {"a": 6.953}, "sites": [["Ta", "4a", 0, 0, 0], ["Nb", "4c", 0.25, 0.25, 0.25], ["Mn", "16e", 0.6243, 0.6243, 0.6243]], "relaxed_in": "r²SCAN", "starting_structure": "a calculated one from the Alexandria database"}, "values": {"log_moment_slope_with_log_volume": 2.87, "hydrostatic_bulk_modulus_GPa": 111}, "ground_state": {"method": "r²SCAN", "program": "dft", "energy_above_hull_meV_per_atom": 52, "magnetic_order": "antiferromagnetic"}, "notes_on_the_results": {"notes": ["With 2% less and more volume (steps of 0.02 in ln V), and the shape and atoms relaxed, in the same magnetic order, the pressure changes by +2.42 and −2.04 GPa, which is a bulk modulus of 111 GPa.", "The integral of the spin density's size, which is 1.85 μB per atom, changes by −5.75% when squeezed and by +5.72% when stretched, so d ln m/d ln V is 2.87.", "The remaining notes are on the crystal's structure and ground state.", "The crystal lies 52 meV per atom above another structure of this formula, one built by analogy with a form of TaWFe₄, in space group P-3m1.", "In its magnetic order, a distortion strains the crystal by up to 1.4% and shifts atoms by up to 0.05 Å, which is averaged out in the structure that is given."]}, "run_times": {"this_property": ["r²SCAN relaxation in a fixed cell, 5 runs (12 atoms, 490 k-points, spin-polarised): from 21 s (3 steps) to 61 s (5 steps) on 16 vCPUs, summing to 3.0 min."]}}